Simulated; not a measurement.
{"formula": "VO(PO4)", "space_group": "Pnma", "property": "spin–orbit splittings at the band edges", "method": {"name": "r²SCAN with spin–orbit coupling", "program": "dft", "known_error": "In our tests on 11 semiconductors with no atom heavier than tellurium, r²SCAN's split-off energies were typically 5% under the measured ones (in Carrier and Wei, arXiv:cond-mat/0403409), while its gaps are usually too narrow, and its spin splittings have had only one test against measurement (Sakano et al., arXiv:1205.3005)."}, "notes": ["The bands, and so the gap, were made self-consistent with spin–orbit coupling, with no atom moved.", "The crystal has an inversion, which with time reversal keeps every level twofold, so no band's spins are split.", "Coordinates of k are in the reciprocal axes of the conventional cell.", "The remaining notes are on the crystal's structure and ground state.", "In our tests on thirteen oxides of pentavalent V, the gap in r²SCAN was from 13% narrower than the measured one to 30% wider, and more often wider."], "values": {"r²SCAN_gap_without_the_coupling_eV": 2.03, "r²SCAN_gap_with_the_coupling_eV": 2.03, "valence_top_at": "zone-boundary point k = (0, 0, 0.5)", "conduction_bottom_at": "near k = (0, 0.17, 0)", "valence_spin_splitting_meV": 0, "valence_spin_splitting_coefficient_α_eV_Å": 0, "conduction_spin_splitting_meV": 0, "conduction_spin_splitting_coefficient_α_eV_Å": 0}, "structure": {"cell": {"a": 7.654, "b": 6.151, "c": 7.08}, "sites": [["V", "4c", 0.1735, 0.25, 0.232], ["P", "4c", 0.3803, 0.25, 0.618], ["O", "4c", 0.0485, 0.25, 0.9978], ["O", "4c", 0.2177, 0.25, 0.4875], ["O", "4c", 0.3658, 0.25, 0.1545], ["O", "8d", 0.1258, 0.5503, 0.246]], "relaxed_in": "r²SCAN", "starting_structure": "a measured one from the Crystallography Open Database"}, "ground_state": {"method": "r²SCAN", "program": "dft", "energy_above_hull_meV_per_atom": 0, "magnetic_order": "none"}, "notes_on_the_results": {"notes": ["Without the coupling, neither edge is a threefold level that lies clear of the other bands, so no split-off energy is given."]}, "run_times": {"this_property": ["r²SCAN+SOC single point with band energies (28 atoms, 36 k-points, with a search for the band edges over many further k-points): 23 s on 16 vCPUs (AMD EPYC)."]}}